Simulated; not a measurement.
{"material": "amorphous Lu₀.₇Zr₀.₃O₁.₆₅ on monolayer MoSe₂", "family": "amorphous insulators on monolayer channels", "design": {"channel": "MoSe2", "host": "Lu", "guest": "Zr", "share": 0.3, "nitrogen": 0}, "what": "one cell of amorphous Lu₀.₇Zr₀.₃O₁.₆₅", "formula": "Lu26Zr11O61", "method": "Quenched from the melt with the learned potential PET-MAD, which also gave the vibrations, and relaxed with its cell in r²SCAN (our DFT code). The gap with vibrations is from one snapshot, so its difference from the gap at rest is noisy. A gap is at Γ. It passes over one filled level for every 20 anions, and up to as many empty ones that are spread over fewer than ten atoms. The optical permittivity is from r²SCAN in VASP.", "check_against_measurements": {"summary": "This method failed its check, against 20 barriers for holes by photoemission on MoS₂ and WS₂ of one or more layers. A change of insulator was 1.31 eV off (root mean square), where 0.5 was allowed and predicting no change gives 1.28. The values were 1.0 eV off, and the worst, one each of TiO₂ and ZnO, 2.5 eV. Three changes of channel on silica were 0.95 eV off, against 0.57. Six conduction edges by internal photoemission were from 0.4 eV too low to 1.4 eV too high. These figures are from before hydrogen was tethered to the anions in the melt. The channel's gap, which the barrier for electrons subtracts, is unchecked, as are the density, the permittivity and the bonds.", "properties": {}}, "caveats": ["By our own rule, a cell is partly crystallised if its cations' strongest Bragg peak is over half a perfect crystal's. Glassy ones have 0.15 to 0.4 of it, and some lie between.", "The hybrid's gaps of these glasses can miss those of real films by about 2 eV either way. Silica's is 9.9 eV against a measured 8.9 (Afanas'ev and Stesmans, 2000)."], "quench_ps": 14.1, "partly_crystallised": false, "density_g_cm3": 8.124, "optical_permittivity_zz": 3.95, "gap_ev": {"r2scan": 4.106, "hse06": 5.315, "dielectric_dependent_pbe0": 6.101, "dielectric_dependent_pbe0_with_vibrations": 5.771}, "cations": {"Lu": {"anions_around": 6.462, "median_bond_angstrom": 2.237}, "Zr": {"anions_around": 6.091, "median_bond_angstrom": 2.116}}, "largest_force_left_ev_angstrom": 0.022, "structure_from_learned_potential": {"lattice_angstrom": [[11.054, 0.0, 0.0], [0.0, 11.054, 0.0], [0.0, 0.0, 11.054]], "sites_fractional": [["Lu", 0.8987, 0.3193, 0.8049], ["O", 0.2796, 0.4199, 0.2873], ["O", 0.0801, 0.8308, 0.1338], ["Zr", 0.8914, 0.4442, 0.2785], ["Lu", 0.4898, 0.1628, 0.8076], ["Lu", 0.4826, 0.428, 0.3062], ["Zr", 0.2156, 0.5649, 0.3952], ["Lu", 0.4148, 0.7211, 0.5576], ["O", 0.0428, 0.6433, 0.4369], ["O", 0.1596, 0.8172, 0.9046], ["O", 0.378, 0.7344, 0.9211], ["Lu", 0.3932, 0.4176, 0.9078], ["O", 0.3283, 0.2751, 0.7824], ["O", 0.4974, 0.1753, 0.5951], ["O", 0.1679, 0.0159, 0.5085], ["Zr", 0.0164, 0.9106, 0.9766], ["Lu", 0.1209, 0.8206, 0.521], ["O", 0.1591, 0.4563, 0.5432], ["Lu", 0.0506, 0.0567, 0.6684], ["Zr", 0.0965, 0.2739, 0.4771], ["O", 0.387, 0.5187, 0.4821], ["O", 0.6839, 0.1598, 0.7398], ["O", 0.5712, 0.6565, 0.6436], ["O", 0.6321, 0.7757, 0.0887], ["Zr", 0.4926, 0.6625, 0.0374], ["Lu", 0.4361, 0.872, 0.31], ["O", 0.5281, 0.2708, 0.2038], ["O", 0.6135, 0.0395, 0.0164], ["Lu", 0.6196, 0.9874, 0.6121], ["Lu", 0.6938, 0.6646, 0.2332], ["Lu", 0.4522, 0.1166, 0.1112], ["O", 0.4626, 0.9856, 0.7297], ["Zr", 0.7084, 0.9434, 0.1456], ["O", 0.6177, 0.3486, 0.4222], ["Lu", 0.9825, 0.7282, 0.2657], ["Lu", 0.1353, 0.0173, 0.2551], ["O", 0.5583, 0.5287, 0.9203], ["Lu", 0.6955, 0.6828, 0.5034], ["O", 0.3232, 0.0141, 0.233], ["O", 0.8005, 0.2298, 0.9643], ["Lu", 0.3388, 0.061, 0.5816], ["O", 0.9565, 0.9202, 0.581], ["O", 0.2738, 0.7843, 0.6726], ["O", 0.9503, 0.9921, 0.82], ["O", 0.5832, 0.5217, 0.1651], ["Zr", 0.6568, 0.276, 0.5873], ["Lu", 0.6641, 0.3723, 0.0391], ["O", 0.0037, 0.235, 0.63], ["O", 0.796, 0.4676, 0.9086], ["O", 0.5231, 0.2799, 0.9564], ["O", 0.0358, 0.2704, 0.9274], ["O", 0.8038, 0.5803, 0.3722], ["Lu", 0.8689, 0.8148, 0.7153], ["O", 0.9591, 0.4015, 0.4402], ["Lu", 0.6614, 0.5273, 0.7523], ["Lu", 0.33, 0.9034, 0.8351], ["O", 0.2757, 0.7378, 0.4156], ["O", 0.3102, 0.5149, 0.75], ["O", 0.0848, 0.0667, 0.0608], ["O", 0.0613, 0.1809, 0.3261], ["O", 0.5586, 0.7087, 0.3691], ["O", 0.5332, 0.3908, 0.6885], ["O", 0.3896, 0.7481, 0.168], ["O", 0.4525, 0.9131, 0.5016], ["O", 0.8155, 0.0753, 0.2406], ["Lu", 0.9399, 0.207, 0.0952], ["O", 0.3413, 0.5374, 0.0576], ["Lu", 0.7562, 0.0477, 0.8823], ["Lu", 0.178, 0.6497, 0.7882], ["O", 0.8159, 0.6338, 0.6498], ["Lu", 0.2267, 0.7171, 0.0721], ["O", 0.7842, 0.3957, 0.6548], ["Lu", 0.2025, 0.1765, 0.9111], ["O", 0.9198, 0.74, 0.9025], ["O", 0.2788, 0.3028, 0.0379], ["O", 0.363, 0.0647, 0.9484], ["Zr", 0.3496, 0.39, 0.6229], ["O", 0.8488, 0.9567, 0.0319], ["O", 0.877, 0.5903, 0.1422], ["Zr", 0.9655, 0.5381, 0.5951], ["O", 0.1437, 0.6041, 0.223], ["O", 0.737, 0.8606, 0.5212], ["O", 0.0003, 0.494, 0.7721], ["O", 0.271, 0.2481, 0.5279], ["O", 0.7119, 0.906, 0.7629], ["O", 0.727, 0.1207, 0.4883], ["O", 0.0443, 0.6979, 0.6604], ["Lu", 0.6706, 0.1884, 0.3097], ["O", 0.0199, 0.3808, 0.1597], ["O", 0.7837, 0.3239, 0.2049], ["Lu", 0.8545, 0.9665, 0.4118], ["O", 0.8035, 0.8254, 0.271], ["O", 0.5725, 0.012, 0.2566], ["Zr", 0.1944, 0.4366, 0.1239], ["O", 0.0285, 0.8894, 0.3564], ["O", 0.2166, 0.048, 0.7544], ["Zr", 0.9358, 0.5752, 0.96], ["O", 0.1187, 0.5671, 0.9801]]}, "structure_after_r2scan": {"lattice_angstrom": [[11.104, -0.0, 0.087], [-0.0, 10.819, 0.38], [0.087, 0.38, 11.122]], "sites_fractional": [["Lu", 0.8781, 0.3322, 0.8191], ["O", 0.2607, 0.3844, 0.3058], ["O", 0.0804, 0.8327, 0.141], ["Zr", 0.903, 0.443, 0.2685], ["Lu", 0.483, 0.1761, 0.8056], ["Lu", 0.4642, 0.4239, 0.3012], ["Zr", 0.1991, 0.5506, 0.4061], ["Lu", 0.411, 0.6963, 0.5707], ["O", 0.0423, 0.6577, 0.4543], ["O", 0.1629, 0.8272, 0.9125], ["O", 0.3717, 0.7258, 0.9281], ["Lu", 0.3868, 0.429, 0.9134], ["O", 0.3213, 0.2923, 0.7932], ["O", 0.4614, 0.2183, 0.5955], ["O", 0.2039, 0.0408, 0.435], ["Zr", 0.0098, 0.9063, 0.9742], ["Lu", 0.132, 0.8307, 0.5215], ["O", 0.1591, 0.4811, 0.5803], ["Lu", 0.0455, 0.0982, 0.6757], ["Zr", 0.1243, 0.2338, 0.4127], ["O", 0.3772, 0.5043, 0.4735], ["O", 0.6706, 0.1574, 0.7405], ["O", 0.585, 0.6748, 0.6386], ["O", 0.633, 0.7732, 0.1], ["Zr", 0.4948, 0.6611, 0.0489], ["Lu", 0.435, 0.856, 0.3195], ["O", 0.5177, 0.2659, 0.2057], ["O", 0.6132, 0.0305, 0.0233], ["Lu", 0.6211, 0.9718, 0.6217], ["Lu", 0.6956, 0.6458, 0.2412], ["Lu", 0.4567, 0.1101, 0.1036], ["O", 0.4627, 0.9997, 0.7267], ["Zr", 0.7082, 0.9365, 0.1651], ["O", 0.6068, 0.3533, 0.4175], ["Lu", 0.9748, 0.7339, 0.2815], ["Lu", 0.1473, 0.0024, 0.2336], ["O", 0.5557, 0.533, 0.9258], ["Lu", 0.7162, 0.6996, 0.4973], ["O", 0.3306, 0.9885, 0.2052], ["O", 0.7997, 0.2291, 0.9721], ["Lu", 0.3392, 0.0624, 0.5745], ["O", 0.9885, 0.9351, 0.5963], ["O", 0.2799, 0.7999, 0.6715], ["O", 0.9399, 0.9914, 0.8208], ["O", 0.5825, 0.5165, 0.1655], ["Zr", 0.6461, 0.2898, 0.5888], ["Lu", 0.656, 0.3721, 0.0456], ["O", 0.9778, 0.1717, 0.5006], ["O", 0.7904, 0.4789, 0.9222], ["O", 0.5142, 0.2805, 0.9618], ["O", 0.035, 0.2322, 0.8041], ["O", 0.8179, 0.5622, 0.3794], ["Lu", 0.8772, 0.8218, 0.7205], ["O", 0.0364, 0.4063, 0.3823], ["Lu", 0.6604, 0.5375, 0.757], ["Lu", 0.3318, 0.9078, 0.8355], ["O", 0.2768, 0.7301, 0.4206], ["O", 0.3342, 0.5396, 0.7371], ["O", 0.0785, 0.0703, 0.0389], ["O", 0.0749, 0.1861, 0.2467], ["O", 0.565, 0.6981, 0.376], ["O", 0.5388, 0.3976, 0.6998], ["O", 0.3912, 0.7321, 0.1781], ["O", 0.4607, 0.9062, 0.5062], ["O", 0.8105, 0.0759, 0.2586], ["Lu", 0.9196, 0.1758, 0.1186], ["O", 0.3466, 0.5177, 0.0877], ["Lu", 0.7511, 0.0432, 0.887], ["Lu", 0.1934, 0.6586, 0.7995], ["O", 0.8236, 0.6383, 0.6547], ["Lu", 0.2264, 0.7152, 0.084], ["O", 0.7857, 0.3925, 0.6585], ["Lu", 0.1941, 0.1754, 0.9032], ["O", 0.9268, 0.7401, 0.9153], ["O", 0.2505, 0.3053, 0.0264], ["O", 0.3592, 0.068, 0.9406], ["Zr", 0.3378, 0.3833, 0.6267], ["O", 0.8525, 0.9743, 0.0526], ["O", 0.8774, 0.6007, 0.1502], ["Zr", 0.9851, 0.5531, 0.6188], ["O", 0.1327, 0.5941, 0.2314], ["O", 0.7686, 0.8735, 0.5399], ["O", 0.998, 0.4964, 0.7994], ["O", 0.2311, 0.2457, 0.5575], ["O", 0.7111, 0.8959, 0.779], ["O", 0.7023, 0.1255, 0.5008], ["O", 0.0532, 0.7076, 0.6769], ["Lu", 0.6581, 0.1875, 0.3186], ["O", 0.9981, 0.3964, 0.1046], ["O", 0.7838, 0.3208, 0.2134], ["Lu", 0.8805, 0.0073, 0.4407], ["O", 0.7928, 0.8106, 0.2888], ["O", 0.571, 0.0076, 0.2628], ["Zr", 0.1853, 0.4238, 0.1353], ["O", 0.0236, 0.9005, 0.3596], ["O", 0.2167, 0.0477, 0.7364], ["Zr", 0.9454, 0.564, 0.975], ["O", 0.1365, 0.5708, 0.9837]]}, "run_times": ["r²SCAN and HSE06 on the channel in our DFT code, 2 runs (3 to 12 atoms): 10 to 58 s each on 16 vCPUs (AMD EPYC).", "melt, quench and vibrations of the glass with PET-MAD, 6 runs (98 atoms): 1,719 to 1,880 s each on 4 vCPUs (AMD EPYC).", "r²SCAN relaxation of the glass in our DFT code, 6 runs (98 atoms): 248 to 1,108 s each on 16 vCPUs (AMD EPYC, Intel Xeon).", "levels of the glass in our DFT code, once with HSE06 and twice with dielectric-dependent PBE0, 6 runs (98 atoms): 368 to 1,515 s each on 16 vCPUs (AMD EPYC, Intel Xeon).", "melt and quench of the film with PET-MAD, 16 runs (126 atoms): 690 to 2,438 s each on 4 vCPUs (AMD EPYC, Intel Xeon).", "relaxation of the sheet on the film with PET-MAD and D3, 16 runs (162 atoms): 338 to 727 s each on 4 vCPUs (AMD EPYC).", "r²SCAN+rVV10 relaxation of the stack in our DFT code, 16 runs (162 atoms): 112 to 568 s each on 16 vCPUs (AMD EPYC, Intel Xeon)."]}